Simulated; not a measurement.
{"series": "Trapped holes in amorphous In–Ga–Zn oxide (In:Ga:Zn = 3:1:2)", "what_changes": "the site", "about": "These values are gathered from the members' own records, and the series may have further members that aren't given here. A pair of members is compared in the methods that have both. The methods disagree on it if two put it in opposite orders, each by more than any stated margin, and it's otherwise too close to tell if one is within that margin. Signs are counted likewise. A percentage is null where the mean size is within the margin. Agreement between methods doesn't show that they're right.", "quantities": [{"quantity": "the level (+2/0) from the conduction edge, in eV", "methods_and_checks": ["Plane-wave PAW DFT in our DFT code, in periodic amorphous cells of about 72 metal atoms that a learned potential quenched and r²SCAN relaxed. r²SCAN found the structures, and the hybrids are single points there. DD-PBE0 has 1/ε∞ of exact exchange, and HISS is a double range-separated hybrid. Each site is an O that was chosen for having the largest share of its cell's highest filled level in r²SCAN. \"HSE06, relaxed\" is no single point, but has each structure converged again in HSE06. At each charge DFT relaxed starting structures about the site. Where a first round of those gave a form of the wanted sort, with an even number of electrons, a learned potential proposed more. The lowest form of that sort was taken, which needn't be the lowest in the cell. Where hops were searched, it then settled, step by step, into any lower minimum that it reaches with its charge kept, either over less than 0.2 eV or, if that minimum is no hop away, by a way no higher than its lowest hop. The film wasn't annealed about it. No atom comes or goes, and charge 0 is the perfect film. At +2 two O are bonded, as a peroxide. The first starts lay within about 3.5 Å of the chosen O, and were followed wherever they relaxed to. At +1 one hole is trapped, within 4.2 Å of the chosen O, and may lie on other atoms. A single hole counts as trapped if two atoms have at least 0.45 of its spin in r²SCAN, by Hirshfeld's moments. r²SCAN tends to spread a hole, and to distort the film too little about it. It may find none where a hybrid would, and the hybrids' single points may bind one too weakly. That, or a missed form, would make the correlation energy U too low. So a hole was also relaxed in HSE06 directly, with the metals pushed back from one O near the defect, and the spin set there. It began from r²SCAN's lowest minimum, or from the form with no hole, and r²SCAN's starts may include its result. In \"HSE06, relaxed\", levels and comparisons between sites take the lower of the two forms, unless that hole went over 4.2 Å away. Where it's over 0.1 eV the lower, those comparisons leave out the other methods' values that involve this charge, as a film's means always do. They leave out those values in every method where HSE06's hole didn't stay at the defect, and r²SCAN's lies over 0.2 eV above one that spread or went elsewhere. A formation energy has the Fermi level at the same method's conduction edge and has Kumagai and Oba's correction for a charge's images. A level (q/q′) is the Fermi level at which those charges' lowest forms tie. Unless they say otherwise, levels are counted from the same method's conduction edge in the perfect cell, with its atoms at rest, so a positive one is in the band. The valence edge is that cell's highest filled level, and a level under it means that the holes would rather be in the band. Two charges' forms may lie at different places, and what is calculated from both then includes the energy of that move. A site that has no such form, as one that traps nothing, has no value. At 30 sites of ten such defects in three compositions, r²SCAN's search was repeated with up to twice the starts and other random shakes. Of their 55 forms, 51 kept their energy within 0.05 eV. The other four differed by 0.3 to 0.5 eV (20 to 35% of r²SCAN's mean gap), two each way, so a search can miss a lower form. In cells four times as large, relaxed again in r²SCAN at the lower cutoff and with no new search, 55 formation energies moved by 0.13 eV, and 39 levels by 0.12 (root mean squares; both about 9% of that gap). Those of charged added O, of two holes and of two trapped electrons moved by up to 0.5. One lone hole spread further there. At the same structures, 16 r²SCAN levels differed in VASP by 0.04 eV, and 47 formation energies by 0.08 (root mean squares; 3 and 6% of that gap). From each method's conduction edge, 27 two-electron levels of added O, and of N, F or Cl in an O's place, lay on average 0.60 eV higher in r²SCAN than in the RPA with G₀W₀'s edge, and 0.42 higher in HSE06 (20 and 14% of G₀W₀'s gap). DD-PBE0's and HISS's differed from the RPA's by 2 and 4% of it (root mean squares). No energy or level of this defect in an amorphous film was compared with a measurement, so those and their trends with composition are unchecked. We found no sound measured energy of a peroxide of In, Ga or Zn. In crystals, the enthalpies of making Li₂O₂, SrO₂ and BaO₂ from their metals' oxides and O₂ were compared with measured ones, at 298 K and with r²SCAN's harmonic modes. HSE06's were too high by 0.29 eV for each added O (a root mean square; 49% of their size), which misses our bar of 0.2 eV, DD-PBE0's by 49%, HISS's by 41% and r²SCAN's by 27%. HSE06's changes between metals were off by 17% of the measured changes, within our bar of 50%. In crystalline β-Ga₂O₃ a spin resonance is put down to a hole that traps itself on one O, though that is disputed. r²SCAN's search found none there, which is a miss. HSE06's direct relaxation was added after that, and so doesn't count, but traps one, with its level 0.14 eV (3% of the gap) over the valence edge. HSE06's gap of amorphous InGaZnO₄ is 21% under measured ones, and DD-PBE0's and HISS's are 8 to 9% over."], "members": [{"member": "cell 1, site 165", "r²SCAN": -0.8, "HSE06": -0.98, "DD-PBE0": -1.32, "HISS": -1.45, "HSE06, relaxed": -0.99}, {"member": "cell 2, site 162", "r²SCAN": -1.09, "HSE06": -1.23, "DD-PBE0": -1.57, "HISS": -1.66, "HSE06, relaxed": -1.29}, {"member": "cell 3, site 99", "r²SCAN": -1.25, "HSE06": -1.35, "DD-PBE0": -1.7, "HISS": -1.74, "HSE06, relaxed": -1.38}, {"member": "cell 4, site 115", "r²SCAN": -1.18, "HSE06": -1.37, "DD-PBE0": -1.72, "HISS": -1.86, "HSE06, relaxed": -1.42}, {"member": "cell 5, site 79", "r²SCAN": -1.3, "HSE06": -1.51, "DD-PBE0": -1.86, "HISS": -2.04}, {"member": "cell 6, site 128", "r²SCAN": -1.22, "HSE06": -1.35, "DD-PBE0": -1.7, "HISS": -1.81, "HSE06, relaxed": -1.37}, {"member": "cell 7, site 142", "r²SCAN": -1.16, "HSE06": -1.26, "DD-PBE0": -1.6, "HISS": -1.65, "HSE06, relaxed": -1.31}], "agreement": {"margin": 0.05, "all methods": {"on_each_member's_sign": {"agree": 7, "disagree": 0}, "on_each_pair's_order": {"agree": 15, "disagree": 1, "too_close_to_tell": 5}}, "HSE06 against r²SCAN": {"on_each_member's_sign": {"agree": 7, "disagree": 0}, "on_each_pair's_order": {"agree": 15, "disagree": 0, "too_close_to_tell": 6}, "mean_difference": -0.15, "mean_absolute_difference_as_percent_of_the_mean_size": 13.1, "mean_absolute_difference_in_changes_between_members_as_percent_of_their_mean_size": 29.8}, "DD-PBE0 against r²SCAN": {"on_each_member's_sign": {"agree": 7, "disagree": 0}, "on_each_pair's_order": {"agree": 15, "disagree": 0, "too_close_to_tell": 6}, "mean_difference": -0.496, "mean_absolute_difference_as_percent_of_the_mean_size": 43.4, "mean_absolute_difference_in_changes_between_members_as_percent_of_their_mean_size": 30.9}, "HISS against r²SCAN": {"on_each_member's_sign": {"agree": 7, "disagree": 0}, "on_each_pair's_order": {"agree": 15, "disagree": 1, "too_close_to_tell": 5}, "mean_difference": -0.601, "mean_absolute_difference_as_percent_of_the_mean_size": 52.6, "mean_absolute_difference_in_changes_between_members_as_percent_of_their_mean_size": 64.4}, "HSE06, relaxed against r²SCAN": {"on_each_member's_sign": {"agree": 6, "disagree": 0}, "on_each_pair's_order": {"agree": 10, "disagree": 0, "too_close_to_tell": 5}, "mean_difference": -0.177, "mean_absolute_difference_as_percent_of_the_mean_size": 15.8, "mean_absolute_difference_in_changes_between_members_as_percent_of_their_mean_size": 27.8}}}, {"quantity": "the level (+2/+1) from the conduction edge, in eV", "methods_and_checks": ["Plane-wave PAW DFT in our DFT code, in periodic amorphous cells of about 72 metal atoms that a learned potential quenched and r²SCAN relaxed. r²SCAN found the structures, and the hybrids are single points there. DD-PBE0 has 1/ε∞ of exact exchange, and HISS is a double range-separated hybrid. Each site is an O that was chosen for having the largest share of its cell's highest filled level in r²SCAN. \"HSE06, relaxed\" is no single point, but has each structure converged again in HSE06. At each charge DFT relaxed starting structures about the site. Where a first round of those gave a form of the wanted sort, with an even number of electrons, a learned potential proposed more. The lowest form of that sort was taken, which needn't be the lowest in the cell. Where hops were searched, it then settled, step by step, into any lower minimum that it reaches with its charge kept, either over less than 0.2 eV or, if that minimum is no hop away, by a way no higher than its lowest hop. The film wasn't annealed about it. No atom comes or goes, and charge 0 is the perfect film. At +2 two O are bonded, as a peroxide. The first starts lay within about 3.5 Å of the chosen O, and were followed wherever they relaxed to. At +1 one hole is trapped, within 4.2 Å of the chosen O, and may lie on other atoms. A single hole counts as trapped if two atoms have at least 0.45 of its spin in r²SCAN, by Hirshfeld's moments. r²SCAN tends to spread a hole, and to distort the film too little about it. It may find none where a hybrid would, and the hybrids' single points may bind one too weakly. That, or a missed form, would make the correlation energy U too low. So a hole was also relaxed in HSE06 directly, with the metals pushed back from one O near the defect, and the spin set there. It began from r²SCAN's lowest minimum, or from the form with no hole, and r²SCAN's starts may include its result. In \"HSE06, relaxed\", levels and comparisons between sites take the lower of the two forms, unless that hole went over 4.2 Å away. Where it's over 0.1 eV the lower, those comparisons leave out the other methods' values that involve this charge, as a film's means always do. They leave out those values in every method where HSE06's hole didn't stay at the defect, and r²SCAN's lies over 0.2 eV above one that spread or went elsewhere. A formation energy has the Fermi level at the same method's conduction edge and has Kumagai and Oba's correction for a charge's images. A level (q/q′) is the Fermi level at which those charges' lowest forms tie. Unless they say otherwise, levels are counted from the same method's conduction edge in the perfect cell, with its atoms at rest, so a positive one is in the band. The valence edge is that cell's highest filled level, and a level under it means that the holes would rather be in the band. Two charges' forms may lie at different places, and what is calculated from both then includes the energy of that move. A site that has no such form, as one that traps nothing, has no value. At 30 sites of ten such defects in three compositions, r²SCAN's search was repeated with up to twice the starts and other random shakes. Of their 55 forms, 51 kept their energy within 0.05 eV. The other four differed by 0.3 to 0.5 eV (20 to 35% of r²SCAN's mean gap), two each way, so a search can miss a lower form. In cells four times as large, relaxed again in r²SCAN at the lower cutoff and with no new search, 55 formation energies moved by 0.13 eV, and 39 levels by 0.12 (root mean squares; both about 9% of that gap). Those of charged added O, of two holes and of two trapped electrons moved by up to 0.5. One lone hole spread further there. At the same structures, 16 r²SCAN levels differed in VASP by 0.04 eV, and 47 formation energies by 0.08 (root mean squares; 3 and 6% of that gap). From each method's conduction edge, 27 two-electron levels of added O, and of N, F or Cl in an O's place, lay on average 0.60 eV higher in r²SCAN than in the RPA with G₀W₀'s edge, and 0.42 higher in HSE06 (20 and 14% of G₀W₀'s gap). DD-PBE0's and HISS's differed from the RPA's by 2 and 4% of it (root mean squares). No energy or level of this defect in an amorphous film was compared with a measurement, so those and their trends with composition are unchecked. We found no sound measured energy of a peroxide of In, Ga or Zn. In crystals, the enthalpies of making Li₂O₂, SrO₂ and BaO₂ from their metals' oxides and O₂ were compared with measured ones, at 298 K and with r²SCAN's harmonic modes. HSE06's were too high by 0.29 eV for each added O (a root mean square; 49% of their size), which misses our bar of 0.2 eV, DD-PBE0's by 49%, HISS's by 41% and r²SCAN's by 27%. HSE06's changes between metals were off by 17% of the measured changes, within our bar of 50%. In crystalline β-Ga₂O₃ a spin resonance is put down to a hole that traps itself on one O, though that is disputed. r²SCAN's search found none there, which is a miss. HSE06's direct relaxation was added after that, and so doesn't count, but traps one, with its level 0.14 eV (3% of the gap) over the valence edge. HSE06's gap of amorphous InGaZnO₄ is 21% under measured ones, and DD-PBE0's and HISS's are 8 to 9% over."], "members": [{"member": "cell 1, site 165", "note": "Its charges' forms lie 2.6 Å apart.", "r²SCAN": -0.51, "HSE06": -0.2, "DD-PBE0": -0.53, "HISS": -0.57, "HSE06, relaxed": -0.38}, {"member": "cell 2, site 162", "r²SCAN": -1.12, "HSE06": -1.06, "DD-PBE0": -1.41, "HISS": -1.47, "HSE06, relaxed": -1.1}, {"member": "cell 3, site 99", "note": "Its charges' forms lie 6.5 Å apart.", "r²SCAN": -1.32, "HSE06": -1.06, "DD-PBE0": -1.38, "HISS": -1.25, "HSE06, relaxed": -1.15}, {"member": "cell 4, site 115", "note": "Its charges' forms lie 6.9 Å apart.", "r²SCAN": -1.13, "HSE06": -1.12, "DD-PBE0": -1.46, "HISS": -1.69, "HSE06, relaxed": -1.22}, {"member": "cell 6, site 128", "r²SCAN": -1.34, "HSE06": -1.34, "DD-PBE0": -1.7, "HISS": -1.89, "HSE06, relaxed": -1.36}, {"member": "cell 7, site 142", "note": "Its charges' forms lie 2.1 Å apart.", "r²SCAN": -1.21, "HSE06": -1.07, "DD-PBE0": -1.41, "HISS": -1.43, "HSE06, relaxed": -1.13}], "agreement": {"margin": 0.05, "all methods": {"on_each_member's_sign": {"agree": 6, "disagree": 0}, "on_each_pair's_order": {"agree": 8, "disagree": 4, "too_close_to_tell": 3}}, "HSE06 against r²SCAN": {"on_each_member's_sign": {"agree": 6, "disagree": 0}, "on_each_pair's_order": {"agree": 8, "disagree": 1, "too_close_to_tell": 6}, "mean_difference": 0.13, "mean_absolute_difference_as_percent_of_the_mean_size": 11.8, "mean_absolute_difference_in_changes_between_members_as_percent_of_their_mean_size": 49.3}, "DD-PBE0 against r²SCAN": {"on_each_member's_sign": {"agree": 6, "disagree": 0}, "on_each_pair's_order": {"agree": 8, "disagree": 1, "too_close_to_tell": 6}, "mean_difference": -0.21, "mean_absolute_difference_as_percent_of_the_mean_size": 19.0, "mean_absolute_difference_in_changes_between_members_as_percent_of_their_mean_size": 53.8}, "HISS against r²SCAN": {"on_each_member's_sign": {"agree": 6, "disagree": 0}, "on_each_pair's_order": {"agree": 8, "disagree": 4, "too_close_to_tell": 3}, "mean_difference": -0.278, "mean_absolute_difference_as_percent_of_the_mean_size": 27.3, "mean_absolute_difference_in_changes_between_members_as_percent_of_their_mean_size": 98.3}, "HSE06, relaxed against r²SCAN": {"on_each_member's_sign": {"agree": 6, "disagree": 0}, "on_each_pair's_order": {"agree": 8, "disagree": 2, "too_close_to_tell": 5}, "mean_difference": 0.0483, "mean_absolute_difference_as_percent_of_the_mean_size": 7.7, "mean_absolute_difference_in_changes_between_members_as_percent_of_their_mean_size": 37.5}}}, {"quantity": "the level (+1/0) from the conduction edge, in eV", "methods_and_checks": ["Plane-wave PAW DFT in our DFT code, in periodic amorphous cells of about 72 metal atoms that a learned potential quenched and r²SCAN relaxed. r²SCAN found the structures, and the hybrids are single points there. DD-PBE0 has 1/ε∞ of exact exchange, and HISS is a double range-separated hybrid. Each site is an O that was chosen for having the largest share of its cell's highest filled level in r²SCAN. \"HSE06, relaxed\" is no single point, but has each structure converged again in HSE06. At each charge DFT relaxed starting structures about the site. Where a first round of those gave a form of the wanted sort, with an even number of electrons, a learned potential proposed more. The lowest form of that sort was taken, which needn't be the lowest in the cell. Where hops were searched, it then settled, step by step, into any lower minimum that it reaches with its charge kept, either over less than 0.2 eV or, if that minimum is no hop away, by a way no higher than its lowest hop. The film wasn't annealed about it. No atom comes or goes, and charge 0 is the perfect film. At +2 two O are bonded, as a peroxide. The first starts lay within about 3.5 Å of the chosen O, and were followed wherever they relaxed to. At +1 one hole is trapped, within 4.2 Å of the chosen O, and may lie on other atoms. A single hole counts as trapped if two atoms have at least 0.45 of its spin in r²SCAN, by Hirshfeld's moments. r²SCAN tends to spread a hole, and to distort the film too little about it. It may find none where a hybrid would, and the hybrids' single points may bind one too weakly. That, or a missed form, would make the correlation energy U too low. So a hole was also relaxed in HSE06 directly, with the metals pushed back from one O near the defect, and the spin set there. It began from r²SCAN's lowest minimum, or from the form with no hole, and r²SCAN's starts may include its result. In \"HSE06, relaxed\", levels and comparisons between sites take the lower of the two forms, unless that hole went over 4.2 Å away. Where it's over 0.1 eV the lower, those comparisons leave out the other methods' values that involve this charge, as a film's means always do. They leave out those values in every method where HSE06's hole didn't stay at the defect, and r²SCAN's lies over 0.2 eV above one that spread or went elsewhere. A formation energy has the Fermi level at the same method's conduction edge and has Kumagai and Oba's correction for a charge's images. A level (q/q′) is the Fermi level at which those charges' lowest forms tie. Unless they say otherwise, levels are counted from the same method's conduction edge in the perfect cell, with its atoms at rest, so a positive one is in the band. The valence edge is that cell's highest filled level, and a level under it means that the holes would rather be in the band. Two charges' forms may lie at different places, and what is calculated from both then includes the energy of that move. A site that has no such form, as one that traps nothing, has no value. At 30 sites of ten such defects in three compositions, r²SCAN's search was repeated with up to twice the starts and other random shakes. Of their 55 forms, 51 kept their energy within 0.05 eV. The other four differed by 0.3 to 0.5 eV (20 to 35% of r²SCAN's mean gap), two each way, so a search can miss a lower form. In cells four times as large, relaxed again in r²SCAN at the lower cutoff and with no new search, 55 formation energies moved by 0.13 eV, and 39 levels by 0.12 (root mean squares; both about 9% of that gap). Those of charged added O, of two holes and of two trapped electrons moved by up to 0.5. One lone hole spread further there. At the same structures, 16 r²SCAN levels differed in VASP by 0.04 eV, and 47 formation energies by 0.08 (root mean squares; 3 and 6% of that gap). From each method's conduction edge, 27 two-electron levels of added O, and of N, F or Cl in an O's place, lay on average 0.60 eV higher in r²SCAN than in the RPA with G₀W₀'s edge, and 0.42 higher in HSE06 (20 and 14% of G₀W₀'s gap). DD-PBE0's and HISS's differed from the RPA's by 2 and 4% of it (root mean squares). No energy or level of this defect in an amorphous film was compared with a measurement, so those and their trends with composition are unchecked. We found no sound measured energy of a peroxide of In, Ga or Zn. In crystals, the enthalpies of making Li₂O₂, SrO₂ and BaO₂ from their metals' oxides and O₂ were compared with measured ones, at 298 K and with r²SCAN's harmonic modes. HSE06's were too high by 0.29 eV for each added O (a root mean square; 49% of their size), which misses our bar of 0.2 eV, DD-PBE0's by 49%, HISS's by 41% and r²SCAN's by 27%. HSE06's changes between metals were off by 17% of the measured changes, within our bar of 50%. In crystalline β-Ga₂O₃ a spin resonance is put down to a hole that traps itself on one O, though that is disputed. r²SCAN's search found none there, which is a miss. HSE06's direct relaxation was added after that, and so doesn't count, but traps one, with its level 0.14 eV (3% of the gap) over the valence edge. HSE06's gap of amorphous InGaZnO₄ is 21% under measured ones, and DD-PBE0's and HISS's are 8 to 9% over."], "members": [{"member": "cell 1, site 165", "r²SCAN": -1.1, "HSE06": -1.75, "DD-PBE0": -2.12, "HISS": -2.33, "HSE06, relaxed": -1.61}, {"member": "cell 2, site 162", "r²SCAN": -1.06, "HSE06": -1.4, "DD-PBE0": -1.74, "HISS": -1.85, "HSE06, relaxed": -1.48}, {"member": "cell 3, site 99", "r²SCAN": -1.19, "HSE06": -1.65, "DD-PBE0": -2.01, "HISS": -2.23, "HSE06, relaxed": -1.62}, {"member": "cell 4, site 115", "r²SCAN": -1.23, "HSE06": -1.63, "DD-PBE0": -1.97, "HISS": -2.02, "HSE06, relaxed": -1.62}, {"member": "cell 5, site 79", "HSE06, relaxed": -2.08}, {"member": "cell 6, site 128", "r²SCAN": -1.1, "HSE06": -1.37, "DD-PBE0": -1.7, "HISS": -1.73, "HSE06, relaxed": -1.38}, {"member": "cell 7, site 142", "r²SCAN": -1.11, "HSE06": -1.45, "DD-PBE0": -1.79, "HISS": -1.87, "HSE06, relaxed": -1.49}], "agreement": {"margin": 0.05, "all methods": {"on_each_member's_sign": {"agree": 6, "disagree": 0}, "on_each_pair's_order": {"agree": 6, "disagree": 2, "too_close_to_tell": 7}}, "r²SCAN against HSE06, relaxed": {"on_each_member's_sign": {"agree": 6, "disagree": 0}, "on_each_pair's_order": {"agree": 6, "disagree": 0, "too_close_to_tell": 9}, "mean_difference": 0.402, "mean_absolute_difference_as_percent_of_the_mean_size": 26.2, "mean_absolute_difference_in_changes_between_members_as_percent_of_their_mean_size": 76.4}, "HSE06 against HSE06, relaxed": {"on_each_member's_sign": {"agree": 6, "disagree": 0}, "on_each_pair's_order": {"agree": 10, "disagree": 0, "too_close_to_tell": 5}, "mean_difference": -0.00833, "mean_absolute_difference_as_percent_of_the_mean_size": 3.4, "mean_absolute_difference_in_changes_between_members_as_percent_of_their_mean_size": 76.4}, "DD-PBE0 against HSE06, relaxed": {"on_each_member's_sign": {"agree": 6, "disagree": 0}, "on_each_pair's_order": {"agree": 10, "disagree": 0, "too_close_to_tell": 5}, "mean_difference": -0.355, "mean_absolute_difference_as_percent_of_the_mean_size": 23.2, "mean_absolute_difference_in_changes_between_members_as_percent_of_their_mean_size": 89.1}, "HISS against HSE06, relaxed": {"on_each_member's_sign": {"agree": 6, "disagree": 0}, "on_each_pair's_order": {"agree": 11, "disagree": 0, "too_close_to_tell": 4}, "mean_difference": -0.472, "mean_absolute_difference_as_percent_of_the_mean_size": 30.8, "mean_absolute_difference_in_changes_between_members_as_percent_of_their_mean_size": 148.9}}}, {"quantity": "the level (+2/0) over the valence edge, in eV", "methods_and_checks": ["Plane-wave PAW DFT in our DFT code, in periodic amorphous cells of about 72 metal atoms that a learned potential quenched and r²SCAN relaxed. r²SCAN found the structures, and the hybrids are single points there. DD-PBE0 has 1/ε∞ of exact exchange, and HISS is a double range-separated hybrid. Each site is an O that was chosen for having the largest share of its cell's highest filled level in r²SCAN. \"HSE06, relaxed\" is no single point, but has each structure converged again in HSE06. At each charge DFT relaxed starting structures about the site. Where a first round of those gave a form of the wanted sort, with an even number of electrons, a learned potential proposed more. The lowest form of that sort was taken, which needn't be the lowest in the cell. Where hops were searched, it then settled, step by step, into any lower minimum that it reaches with its charge kept, either over less than 0.2 eV or, if that minimum is no hop away, by a way no higher than its lowest hop. The film wasn't annealed about it. No atom comes or goes, and charge 0 is the perfect film. At +2 two O are bonded, as a peroxide. The first starts lay within about 3.5 Å of the chosen O, and were followed wherever they relaxed to. At +1 one hole is trapped, within 4.2 Å of the chosen O, and may lie on other atoms. A single hole counts as trapped if two atoms have at least 0.45 of its spin in r²SCAN, by Hirshfeld's moments. r²SCAN tends to spread a hole, and to distort the film too little about it. It may find none where a hybrid would, and the hybrids' single points may bind one too weakly. That, or a missed form, would make the correlation energy U too low. So a hole was also relaxed in HSE06 directly, with the metals pushed back from one O near the defect, and the spin set there. It began from r²SCAN's lowest minimum, or from the form with no hole, and r²SCAN's starts may include its result. In \"HSE06, relaxed\", levels and comparisons between sites take the lower of the two forms, unless that hole went over 4.2 Å away. Where it's over 0.1 eV the lower, those comparisons leave out the other methods' values that involve this charge, as a film's means always do. They leave out those values in every method where HSE06's hole didn't stay at the defect, and r²SCAN's lies over 0.2 eV above one that spread or went elsewhere. A formation energy has the Fermi level at the same method's conduction edge and has Kumagai and Oba's correction for a charge's images. A level (q/q′) is the Fermi level at which those charges' lowest forms tie. Unless they say otherwise, levels are counted from the same method's conduction edge in the perfect cell, with its atoms at rest, so a positive one is in the band. The valence edge is that cell's highest filled level, and a level under it means that the holes would rather be in the band. Two charges' forms may lie at different places, and what is calculated from both then includes the energy of that move. A site that has no such form, as one that traps nothing, has no value. At 30 sites of ten such defects in three compositions, r²SCAN's search was repeated with up to twice the starts and other random shakes. Of their 55 forms, 51 kept their energy within 0.05 eV. The other four differed by 0.3 to 0.5 eV (20 to 35% of r²SCAN's mean gap), two each way, so a search can miss a lower form. In cells four times as large, relaxed again in r²SCAN at the lower cutoff and with no new search, 55 formation energies moved by 0.13 eV, and 39 levels by 0.12 (root mean squares; both about 9% of that gap). Those of charged added O, of two holes and of two trapped electrons moved by up to 0.5. One lone hole spread further there. At the same structures, 16 r²SCAN levels differed in VASP by 0.04 eV, and 47 formation energies by 0.08 (root mean squares; 3 and 6% of that gap). From each method's conduction edge, 27 two-electron levels of added O, and of N, F or Cl in an O's place, lay on average 0.60 eV higher in r²SCAN than in the RPA with G₀W₀'s edge, and 0.42 higher in HSE06 (20 and 14% of G₀W₀'s gap). DD-PBE0's and HISS's differed from the RPA's by 2 and 4% of it (root mean squares). No energy or level of this defect in an amorphous film was compared with a measurement, so those and their trends with composition are unchecked. We found no sound measured energy of a peroxide of In, Ga or Zn. In crystals, the enthalpies of making Li₂O₂, SrO₂ and BaO₂ from their metals' oxides and O₂ were compared with measured ones, at 298 K and with r²SCAN's harmonic modes. HSE06's were too high by 0.29 eV for each added O (a root mean square; 49% of their size), which misses our bar of 0.2 eV, DD-PBE0's by 49%, HISS's by 41% and r²SCAN's by 27%. HSE06's changes between metals were off by 17% of the measured changes, within our bar of 50%. In crystalline β-Ga₂O₃ a spin resonance is put down to a hole that traps itself on one O, though that is disputed. r²SCAN's search found none there, which is a miss. HSE06's direct relaxation was added after that, and so doesn't count, but traps one, with its level 0.14 eV (3% of the gap) over the valence edge. HSE06's gap of amorphous InGaZnO₄ is 21% under measured ones, and DD-PBE0's and HISS's are 8 to 9% over."], "members": [{"member": "cell 1, site 165", "r²SCAN": 0.18, "HSE06": 1.1, "DD-PBE0": 1.54, "HISS": 1.52, "HSE06, relaxed": 1.14}, {"member": "cell 2, site 162", "r²SCAN": -0.01, "HSE06": 0.93, "DD-PBE0": 1.37, "HISS": 1.4, "HSE06, relaxed": 0.91}, {"member": "cell 3, site 99", "r²SCAN": -0.11, "HSE06": 0.86, "DD-PBE0": 1.31, "HISS": 1.37, "HSE06, relaxed": 0.9}, {"member": "cell 4, site 115", "r²SCAN": -0.11, "HSE06": 0.78, "DD-PBE0": 1.22, "HISS": 1.19, "HSE06, relaxed": 0.8}, {"member": "cell 5, site 79", "r²SCAN": -0.08, "HSE06": 0.8, "DD-PBE0": 1.24, "HISS": 1.18}, {"member": "cell 6, site 128", "r²SCAN": -0.11, "HSE06": 0.84, "DD-PBE0": 1.28, "HISS": 1.28, "HSE06, relaxed": 0.88}, {"member": "cell 7, site 142", "r²SCAN": 0.01, "HSE06": 0.97, "DD-PBE0": 1.42, "HISS": 1.53, "HSE06, relaxed": 0.88}], "agreement": {"margin": 0.05, "all methods": {"on_each_member's_sign": {"agree": 1, "disagree": 4, "too_close_to_tell": 2}, "on_each_pair's_order": {"agree": 9, "disagree": 0, "too_close_to_tell": 12}}, "HSE06 against r²SCAN": {"on_each_member's_sign": {"agree": 1, "disagree": 4, "too_close_to_tell": 2}, "on_each_pair's_order": {"agree": 14, "disagree": 0, "too_close_to_tell": 7}, "mean_difference": 0.93, "mean_absolute_difference_as_percent_of_the_mean_size": 1067.2, "mean_absolute_difference_in_changes_between_members_as_percent_of_their_mean_size": 36.4}, "DD-PBE0 against r²SCAN": {"on_each_member's_sign": {"agree": 1, "disagree": 4, "too_close_to_tell": 2}, "on_each_pair's_order": {"agree": 14, "disagree": 0, "too_close_to_tell": 7}, "mean_difference": 1.37, "mean_absolute_difference_as_percent_of_the_mean_size": 1575.4, "mean_absolute_difference_in_changes_between_members_as_percent_of_their_mean_size": 40.5}, "HISS against r²SCAN": {"on_each_member's_sign": {"agree": 1, "disagree": 4, "too_close_to_tell": 2}, "on_each_pair's_order": {"agree": 12, "disagree": 0, "too_close_to_tell": 9}, "mean_difference": 1.39, "mean_absolute_difference_as_percent_of_the_mean_size": 1590.2, "mean_absolute_difference_in_changes_between_members_as_percent_of_their_mean_size": 100.0}, "HSE06, relaxed against r²SCAN": {"on_each_member's_sign": {"agree": 1, "disagree": 3, "too_close_to_tell": 2}, "on_each_pair's_order": {"agree": 7, "disagree": 0, "too_close_to_tell": 8}, "mean_difference": 0.943, "mean_absolute_difference_as_percent_of_the_mean_size": 1067.9, "mean_absolute_difference_in_changes_between_members_as_percent_of_their_mean_size": 51.3}}}, {"quantity": "the level (+2/+1) over the valence edge, in eV", "methods_and_checks": ["Plane-wave PAW DFT in our DFT code, in periodic amorphous cells of about 72 metal atoms that a learned potential quenched and r²SCAN relaxed. r²SCAN found the structures, and the hybrids are single points there. DD-PBE0 has 1/ε∞ of exact exchange, and HISS is a double range-separated hybrid. Each site is an O that was chosen for having the largest share of its cell's highest filled level in r²SCAN. \"HSE06, relaxed\" is no single point, but has each structure converged again in HSE06. At each charge DFT relaxed starting structures about the site. Where a first round of those gave a form of the wanted sort, with an even number of electrons, a learned potential proposed more. The lowest form of that sort was taken, which needn't be the lowest in the cell. Where hops were searched, it then settled, step by step, into any lower minimum that it reaches with its charge kept, either over less than 0.2 eV or, if that minimum is no hop away, by a way no higher than its lowest hop. The film wasn't annealed about it. No atom comes or goes, and charge 0 is the perfect film. At +2 two O are bonded, as a peroxide. The first starts lay within about 3.5 Å of the chosen O, and were followed wherever they relaxed to. At +1 one hole is trapped, within 4.2 Å of the chosen O, and may lie on other atoms. A single hole counts as trapped if two atoms have at least 0.45 of its spin in r²SCAN, by Hirshfeld's moments. r²SCAN tends to spread a hole, and to distort the film too little about it. It may find none where a hybrid would, and the hybrids' single points may bind one too weakly. That, or a missed form, would make the correlation energy U too low. So a hole was also relaxed in HSE06 directly, with the metals pushed back from one O near the defect, and the spin set there. It began from r²SCAN's lowest minimum, or from the form with no hole, and r²SCAN's starts may include its result. In \"HSE06, relaxed\", levels and comparisons between sites take the lower of the two forms, unless that hole went over 4.2 Å away. Where it's over 0.1 eV the lower, those comparisons leave out the other methods' values that involve this charge, as a film's means always do. They leave out those values in every method where HSE06's hole didn't stay at the defect, and r²SCAN's lies over 0.2 eV above one that spread or went elsewhere. A formation energy has the Fermi level at the same method's conduction edge and has Kumagai and Oba's correction for a charge's images. A level (q/q′) is the Fermi level at which those charges' lowest forms tie. Unless they say otherwise, levels are counted from the same method's conduction edge in the perfect cell, with its atoms at rest, so a positive one is in the band. The valence edge is that cell's highest filled level, and a level under it means that the holes would rather be in the band. Two charges' forms may lie at different places, and what is calculated from both then includes the energy of that move. A site that has no such form, as one that traps nothing, has no value. At 30 sites of ten such defects in three compositions, r²SCAN's search was repeated with up to twice the starts and other random shakes. Of their 55 forms, 51 kept their energy within 0.05 eV. The other four differed by 0.3 to 0.5 eV (20 to 35% of r²SCAN's mean gap), two each way, so a search can miss a lower form. In cells four times as large, relaxed again in r²SCAN at the lower cutoff and with no new search, 55 formation energies moved by 0.13 eV, and 39 levels by 0.12 (root mean squares; both about 9% of that gap). Those of charged added O, of two holes and of two trapped electrons moved by up to 0.5. One lone hole spread further there. At the same structures, 16 r²SCAN levels differed in VASP by 0.04 eV, and 47 formation energies by 0.08 (root mean squares; 3 and 6% of that gap). From each method's conduction edge, 27 two-electron levels of added O, and of N, F or Cl in an O's place, lay on average 0.60 eV higher in r²SCAN than in the RPA with G₀W₀'s edge, and 0.42 higher in HSE06 (20 and 14% of G₀W₀'s gap). DD-PBE0's and HISS's differed from the RPA's by 2 and 4% of it (root mean squares). No energy or level of this defect in an amorphous film was compared with a measurement, so those and their trends with composition are unchecked. We found no sound measured energy of a peroxide of In, Ga or Zn. In crystals, the enthalpies of making Li₂O₂, SrO₂ and BaO₂ from their metals' oxides and O₂ were compared with measured ones, at 298 K and with r²SCAN's harmonic modes. HSE06's were too high by 0.29 eV for each added O (a root mean square; 49% of their size), which misses our bar of 0.2 eV, DD-PBE0's by 49%, HISS's by 41% and r²SCAN's by 27%. HSE06's changes between metals were off by 17% of the measured changes, within our bar of 50%. In crystalline β-Ga₂O₃ a spin resonance is put down to a hole that traps itself on one O, though that is disputed. r²SCAN's search found none there, which is a miss. HSE06's direct relaxation was added after that, and so doesn't count, but traps one, with its level 0.14 eV (3% of the gap) over the valence edge. HSE06's gap of amorphous InGaZnO₄ is 21% under measured ones, and DD-PBE0's and HISS's are 8 to 9% over."], "members": [{"member": "cell 1, site 165", "note": "Its charges' forms lie 2.6 Å apart.", "r²SCAN": 0.47, "HSE06": 1.87, "DD-PBE0": 2.34, "HISS": 2.4, "HSE06, relaxed": 1.75}, {"member": "cell 2, site 162", "r²SCAN": -0.04, "HSE06": 1.09, "DD-PBE0": 1.54, "HISS": 1.59, "HSE06, relaxed": 1.1}, {"member": "cell 3, site 99", "note": "Its charges' forms lie 6.5 Å apart.", "r²SCAN": -0.17, "HSE06": 1.16, "DD-PBE0": 1.62, "HISS": 1.86, "HSE06, relaxed": 1.14}, {"member": "cell 4, site 115", "note": "Its charges' forms lie 6.9 Å apart.", "r²SCAN": -0.06, "HSE06": 1.03, "DD-PBE0": 1.47, "HISS": 1.35, "HSE06, relaxed": 1.0}, {"member": "cell 6, site 128", "r²SCAN": -0.24, "HSE06": 0.85, "DD-PBE0": 1.28, "HISS": 1.21, "HSE06, relaxed": 0.89}, {"member": "cell 7, site 142", "note": "Its charges' forms lie 2.1 Å apart.", "r²SCAN": -0.04, "HSE06": 1.16, "DD-PBE0": 1.61, "HISS": 1.75, "HSE06, relaxed": 1.06}], "agreement": {"margin": 0.05, "all methods": {"on_each_member's_sign": {"agree": 1, "disagree": 3, "too_close_to_tell": 2}, "on_each_pair's_order": {"agree": 9, "disagree": 3, "too_close_to_tell": 3}}, "HSE06 against r²SCAN": {"on_each_member's_sign": {"agree": 1, "disagree": 3, "too_close_to_tell": 2}, "on_each_pair's_order": {"agree": 9, "disagree": 2, "too_close_to_tell": 4}, "mean_difference": 1.21, "mean_absolute_difference_as_percent_of_the_mean_size": 709.8, "mean_absolute_difference_in_changes_between_members_as_percent_of_their_mean_size": 59.1}, "DD-PBE0 against r²SCAN": {"on_each_member's_sign": {"agree": 1, "disagree": 3, "too_close_to_tell": 2}, "on_each_pair's_order": {"agree": 9, "disagree": 2, "too_close_to_tell": 4}, "mean_difference": 1.66, "mean_absolute_difference_as_percent_of_the_mean_size": 974.5, "mean_absolute_difference_in_changes_between_members_as_percent_of_their_mean_size": 65.7}, "HISS against r²SCAN": {"on_each_member's_sign": {"agree": 1, "disagree": 3, "too_close_to_tell": 2}, "on_each_pair's_order": {"agree": 9, "disagree": 3, "too_close_to_tell": 3}, "mean_difference": 1.71, "mean_absolute_difference_as_percent_of_the_mean_size": 1003.9, "mean_absolute_difference_in_changes_between_members_as_percent_of_their_mean_size": 118.7}, "HSE06, relaxed against r²SCAN": {"on_each_member's_sign": {"agree": 1, "disagree": 3, "too_close_to_tell": 2}, "on_each_pair's_order": {"agree": 9, "disagree": 2, "too_close_to_tell": 4}, "mean_difference": 1.17, "mean_absolute_difference_as_percent_of_the_mean_size": 688.2, "mean_absolute_difference_in_changes_between_members_as_percent_of_their_mean_size": 45.5}}}, {"quantity": "the level (+1/0) over the valence edge, in eV", "methods_and_checks": ["Plane-wave PAW DFT in our DFT code, in periodic amorphous cells of about 72 metal atoms that a learned potential quenched and r²SCAN relaxed. r²SCAN found the structures, and the hybrids are single points there. DD-PBE0 has 1/ε∞ of exact exchange, and HISS is a double range-separated hybrid. Each site is an O that was chosen for having the largest share of its cell's highest filled level in r²SCAN. \"HSE06, relaxed\" is no single point, but has each structure converged again in HSE06. At each charge DFT relaxed starting structures about the site. Where a first round of those gave a form of the wanted sort, with an even number of electrons, a learned potential proposed more. The lowest form of that sort was taken, which needn't be the lowest in the cell. Where hops were searched, it then settled, step by step, into any lower minimum that it reaches with its charge kept, either over less than 0.2 eV or, if that minimum is no hop away, by a way no higher than its lowest hop. The film wasn't annealed about it. No atom comes or goes, and charge 0 is the perfect film. At +2 two O are bonded, as a peroxide. The first starts lay within about 3.5 Å of the chosen O, and were followed wherever they relaxed to. At +1 one hole is trapped, within 4.2 Å of the chosen O, and may lie on other atoms. A single hole counts as trapped if two atoms have at least 0.45 of its spin in r²SCAN, by Hirshfeld's moments. r²SCAN tends to spread a hole, and to distort the film too little about it. It may find none where a hybrid would, and the hybrids' single points may bind one too weakly. That, or a missed form, would make the correlation energy U too low. So a hole was also relaxed in HSE06 directly, with the metals pushed back from one O near the defect, and the spin set there. It began from r²SCAN's lowest minimum, or from the form with no hole, and r²SCAN's starts may include its result. In \"HSE06, relaxed\", levels and comparisons between sites take the lower of the two forms, unless that hole went over 4.2 Å away. Where it's over 0.1 eV the lower, those comparisons leave out the other methods' values that involve this charge, as a film's means always do. They leave out those values in every method where HSE06's hole didn't stay at the defect, and r²SCAN's lies over 0.2 eV above one that spread or went elsewhere. A formation energy has the Fermi level at the same method's conduction edge and has Kumagai and Oba's correction for a charge's images. A level (q/q′) is the Fermi level at which those charges' lowest forms tie. Unless they say otherwise, levels are counted from the same method's conduction edge in the perfect cell, with its atoms at rest, so a positive one is in the band. The valence edge is that cell's highest filled level, and a level under it means that the holes would rather be in the band. Two charges' forms may lie at different places, and what is calculated from both then includes the energy of that move. A site that has no such form, as one that traps nothing, has no value. At 30 sites of ten such defects in three compositions, r²SCAN's search was repeated with up to twice the starts and other random shakes. Of their 55 forms, 51 kept their energy within 0.05 eV. The other four differed by 0.3 to 0.5 eV (20 to 35% of r²SCAN's mean gap), two each way, so a search can miss a lower form. In cells four times as large, relaxed again in r²SCAN at the lower cutoff and with no new search, 55 formation energies moved by 0.13 eV, and 39 levels by 0.12 (root mean squares; both about 9% of that gap). Those of charged added O, of two holes and of two trapped electrons moved by up to 0.5. One lone hole spread further there. At the same structures, 16 r²SCAN levels differed in VASP by 0.04 eV, and 47 formation energies by 0.08 (root mean squares; 3 and 6% of that gap). From each method's conduction edge, 27 two-electron levels of added O, and of N, F or Cl in an O's place, lay on average 0.60 eV higher in r²SCAN than in the RPA with G₀W₀'s edge, and 0.42 higher in HSE06 (20 and 14% of G₀W₀'s gap). DD-PBE0's and HISS's differed from the RPA's by 2 and 4% of it (root mean squares). No energy or level of this defect in an amorphous film was compared with a measurement, so those and their trends with composition are unchecked. We found no sound measured energy of a peroxide of In, Ga or Zn. In crystals, the enthalpies of making Li₂O₂, SrO₂ and BaO₂ from their metals' oxides and O₂ were compared with measured ones, at 298 K and with r²SCAN's harmonic modes. HSE06's were too high by 0.29 eV for each added O (a root mean square; 49% of their size), which misses our bar of 0.2 eV, DD-PBE0's by 49%, HISS's by 41% and r²SCAN's by 27%. HSE06's changes between metals were off by 17% of the measured changes, within our bar of 50%. In crystalline β-Ga₂O₃ a spin resonance is put down to a hole that traps itself on one O, though that is disputed. r²SCAN's search found none there, which is a miss. HSE06's direct relaxation was added after that, and so doesn't count, but traps one, with its level 0.14 eV (3% of the gap) over the valence edge. HSE06's gap of amorphous InGaZnO₄ is 21% under measured ones, and DD-PBE0's and HISS's are 8 to 9% over."], "members": [{"member": "cell 1, site 165", "r²SCAN": -0.12, "HSE06": 0.33, "DD-PBE0": 0.74, "HISS": 0.64, "HSE06, relaxed": 0.52}, {"member": "cell 2, site 162", "r²SCAN": 0.02, "HSE06": 0.76, "DD-PBE0": 1.2, "HISS": 1.21, "HSE06, relaxed": 0.72}, {"member": "cell 3, site 99", "r²SCAN": -0.04, "HSE06": 0.57, "DD-PBE0": 0.99, "HISS": 0.88, "HSE06, relaxed": 0.67}, {"member": "cell 4, site 115", "r²SCAN": -0.16, "HSE06": 0.53, "DD-PBE0": 0.97, "HISS": 1.02, "HSE06, relaxed": 0.6}, {"member": "cell 5, site 79", "HSE06, relaxed": 0.3}, {"member": "cell 6, site 128", "r²SCAN": 0.01, "HSE06": 0.83, "DD-PBE0": 1.28, "HISS": 1.36, "HSE06, relaxed": 0.88}, {"member": "cell 7, site 142", "r²SCAN": 0.06, "HSE06": 0.78, "DD-PBE0": 1.23, "HISS": 1.31, "HSE06, relaxed": 0.7}], "agreement": {"margin": 0.05, "all methods": {"on_each_member's_sign": {"agree": 1, "disagree": 2, "too_close_to_tell": 3}, "on_each_pair's_order": {"agree": 7, "disagree": 1, "too_close_to_tell": 7}}, "r²SCAN against HSE06, relaxed": {"on_each_member's_sign": {"agree": 1, "disagree": 2, "too_close_to_tell": 3}, "on_each_pair's_order": {"agree": 8, "disagree": 0, "too_close_to_tell": 7}, "mean_difference": -0.72, "mean_absolute_difference_as_percent_of_the_mean_size": 105.6, "mean_absolute_difference_in_changes_between_members_as_percent_of_their_mean_size": 69.4}, "HSE06 against HSE06, relaxed": {"on_each_member's_sign": {"agree": 6, "disagree": 0}, "on_each_pair's_order": {"agree": 10, "disagree": 0, "too_close_to_tell": 5}, "mean_difference": -0.0483, "mean_absolute_difference_as_percent_of_the_mean_size": 13.0, "mean_absolute_difference_in_changes_between_members_as_percent_of_their_mean_size": 81.7}, "DD-PBE0 against HSE06, relaxed": {"on_each_member's_sign": {"agree": 6, "disagree": 0}, "on_each_pair's_order": {"agree": 10, "disagree": 0, "too_close_to_tell": 5}, "mean_difference": 0.387, "mean_absolute_difference_as_percent_of_the_mean_size": 56.7, "mean_absolute_difference_in_changes_between_members_as_percent_of_their_mean_size": 94.1}, "HISS against HSE06, relaxed": {"on_each_member's_sign": {"agree": 6, "disagree": 0}, "on_each_pair's_order": {"agree": 10, "disagree": 1, "too_close_to_tell": 4}, "mean_difference": 0.388, "mean_absolute_difference_as_percent_of_the_mean_size": 57.0, "mean_absolute_difference_in_changes_between_members_as_percent_of_their_mean_size": 153.0}}}, {"quantity": "the correlation energy U, which is the second electron's level less the first's, in eV", "methods_and_checks": ["Plane-wave PAW DFT in our DFT code, in periodic amorphous cells of about 72 metal atoms that a learned potential quenched and r²SCAN relaxed. r²SCAN found the structures, and the hybrids are single points there. DD-PBE0 has 1/ε∞ of exact exchange, and HISS is a double range-separated hybrid. Each site is an O that was chosen for having the largest share of its cell's highest filled level in r²SCAN. \"HSE06, relaxed\" is no single point, but has each structure converged again in HSE06. At each charge DFT relaxed starting structures about the site. Where a first round of those gave a form of the wanted sort, with an even number of electrons, a learned potential proposed more. The lowest form of that sort was taken, which needn't be the lowest in the cell. Where hops were searched, it then settled, step by step, into any lower minimum that it reaches with its charge kept, either over less than 0.2 eV or, if that minimum is no hop away, by a way no higher than its lowest hop. The film wasn't annealed about it. No atom comes or goes, and charge 0 is the perfect film. At +2 two O are bonded, as a peroxide. The first starts lay within about 3.5 Å of the chosen O, and were followed wherever they relaxed to. At +1 one hole is trapped, within 4.2 Å of the chosen O, and may lie on other atoms. A single hole counts as trapped if two atoms have at least 0.45 of its spin in r²SCAN, by Hirshfeld's moments. r²SCAN tends to spread a hole, and to distort the film too little about it. It may find none where a hybrid would, and the hybrids' single points may bind one too weakly. That, or a missed form, would make the correlation energy U too low. So a hole was also relaxed in HSE06 directly, with the metals pushed back from one O near the defect, and the spin set there. It began from r²SCAN's lowest minimum, or from the form with no hole, and r²SCAN's starts may include its result. In \"HSE06, relaxed\", levels and comparisons between sites take the lower of the two forms, unless that hole went over 4.2 Å away. Where it's over 0.1 eV the lower, those comparisons leave out the other methods' values that involve this charge, as a film's means always do. They leave out those values in every method where HSE06's hole didn't stay at the defect, and r²SCAN's lies over 0.2 eV above one that spread or went elsewhere. A formation energy has the Fermi level at the same method's conduction edge and has Kumagai and Oba's correction for a charge's images. A level (q/q′) is the Fermi level at which those charges' lowest forms tie. Unless they say otherwise, levels are counted from the same method's conduction edge in the perfect cell, with its atoms at rest, so a positive one is in the band. The valence edge is that cell's highest filled level, and a level under it means that the holes would rather be in the band. Two charges' forms may lie at different places, and what is calculated from both then includes the energy of that move. A site that has no such form, as one that traps nothing, has no value. At 30 sites of ten such defects in three compositions, r²SCAN's search was repeated with up to twice the starts and other random shakes. Of their 55 forms, 51 kept their energy within 0.05 eV. The other four differed by 0.3 to 0.5 eV (20 to 35% of r²SCAN's mean gap), two each way, so a search can miss a lower form. In cells four times as large, relaxed again in r²SCAN at the lower cutoff and with no new search, 55 formation energies moved by 0.13 eV, and 39 levels by 0.12 (root mean squares; both about 9% of that gap). Those of charged added O, of two holes and of two trapped electrons moved by up to 0.5. One lone hole spread further there. At the same structures, 16 r²SCAN levels differed in VASP by 0.04 eV, and 47 formation energies by 0.08 (root mean squares; 3 and 6% of that gap). From each method's conduction edge, 27 two-electron levels of added O, and of N, F or Cl in an O's place, lay on average 0.60 eV higher in r²SCAN than in the RPA with G₀W₀'s edge, and 0.42 higher in HSE06 (20 and 14% of G₀W₀'s gap). DD-PBE0's and HISS's differed from the RPA's by 2 and 4% of it (root mean squares). No energy or level of this defect in an amorphous film was compared with a measurement, so those and their trends with composition are unchecked. We found no sound measured energy of a peroxide of In, Ga or Zn. In crystals, the enthalpies of making Li₂O₂, SrO₂ and BaO₂ from their metals' oxides and O₂ were compared with measured ones, at 298 K and with r²SCAN's harmonic modes. HSE06's were too high by 0.29 eV for each added O (a root mean square; 49% of their size), which misses our bar of 0.2 eV, DD-PBE0's by 49%, HISS's by 41% and r²SCAN's by 27%. HSE06's changes between metals were off by 17% of the measured changes, within our bar of 50%. In crystalline β-Ga₂O₃ a spin resonance is put down to a hole that traps itself on one O, though that is disputed. r²SCAN's search found none there, which is a miss. HSE06's direct relaxation was added after that, and so doesn't count, but traps one, with its level 0.14 eV (3% of the gap) over the valence edge. HSE06's gap of amorphous InGaZnO₄ is 21% under measured ones, and DD-PBE0's and HISS's are 8 to 9% over."], "members": [{"member": "cell 1, site 165", "note": "Its charges' forms lie 2.6 Å apart.", "r²SCAN": -0.59, "HSE06": -1.54, "DD-PBE0": -1.6, "HISS": -1.76, "HSE06, relaxed": -1.24}, {"member": "cell 2, site 162", "r²SCAN": 0.06, "HSE06": -0.33, "DD-PBE0": -0.33, "HISS": -0.38, "HSE06, relaxed": -0.37}, {"member": "cell 3, site 99", "note": "Its charges' forms lie 6.5 Å apart.", "r²SCAN": 0.13, "HSE06": -0.59, "DD-PBE0": -0.63, "HISS": -0.98, "HSE06, relaxed": -0.47}, {"member": "cell 4, site 115", "note": "Its charges' forms lie 6.9 Å apart.", "r²SCAN": -0.09, "HSE06": -0.51, "DD-PBE0": -0.51, "HISS": -0.33, "HSE06, relaxed": -0.41}, {"member": "cell 6, site 128", "r²SCAN": 0.24, "HSE06": -0.02, "DD-PBE0": 0.0, "HISS": 0.15, "HSE06, relaxed": -0.01}, {"member": "cell 7, site 142", "note": "Its charges' forms lie 2.1 Å apart.", "r²SCAN": 0.1, "HSE06": -0.37, "DD-PBE0": -0.38, "HISS": -0.44, "HSE06, relaxed": -0.36}], "agreement": {"margin": 0.05, "all methods": {"on_each_member's_sign": {"agree": 2, "disagree": 3, "too_close_to_tell": 1}, "on_each_pair's_order": {"agree": 9, "disagree": 3, "too_close_to_tell": 3}}, "HSE06 against r²SCAN": {"on_each_member's_sign": {"agree": 2, "disagree": 3, "too_close_to_tell": 1}, "on_each_pair's_order": {"agree": 11, "disagree": 2, "too_close_to_tell": 2}, "mean_difference": -0.535, "mean_absolute_difference_as_percent_of_the_mean_size": 265.3, "mean_absolute_difference_in_changes_between_members_as_percent_of_their_mean_size": 92.6}, "DD-PBE0 against r²SCAN": {"on_each_member's_sign": {"agree": 2, "disagree": 3, "too_close_to_tell": 1}, "on_each_pair's_order": {"agree": 11, "disagree": 2, "too_close_to_tell": 2}, "mean_difference": -0.55, "mean_absolute_difference_as_percent_of_the_mean_size": 272.7, "mean_absolute_difference_in_changes_between_members_as_percent_of_their_mean_size": 103.5}, "HISS against r²SCAN": {"on_each_member's_sign": {"agree": 3, "disagree": 3}, "on_each_pair's_order": {"agree": 9, "disagree": 3, "too_close_to_tell": 3}, "mean_difference": -0.598, "mean_absolute_difference_as_percent_of_the_mean_size": 296.7, "mean_absolute_difference_in_changes_between_members_as_percent_of_their_mean_size": 167.2}, "HSE06, relaxed against r²SCAN": {"on_each_member's_sign": {"agree": 2, "disagree": 3, "too_close_to_tell": 1}, "on_each_pair's_order": {"agree": 9, "disagree": 2, "too_close_to_tell": 4}, "mean_difference": -0.452, "mean_absolute_difference_as_percent_of_the_mean_size": 224.0, "mean_absolute_difference_in_changes_between_members_as_percent_of_their_mean_size": 59.2}}}, {"quantity": "the formation energy at charge +2, in eV", "methods_and_checks": ["Plane-wave PAW DFT in our DFT code, in periodic amorphous cells of about 72 metal atoms that a learned potential quenched and r²SCAN relaxed. r²SCAN found the structures, and the hybrids are single points there. DD-PBE0 has 1/ε∞ of exact exchange, and HISS is a double range-separated hybrid. Each site is an O that was chosen for having the largest share of its cell's highest filled level in r²SCAN. \"HSE06, relaxed\" is no single point, but has each structure converged again in HSE06. At each charge DFT relaxed starting structures about the site. Where a first round of those gave a form of the wanted sort, with an even number of electrons, a learned potential proposed more. The lowest form of that sort was taken, which needn't be the lowest in the cell. Where hops were searched, it then settled, step by step, into any lower minimum that it reaches with its charge kept, either over less than 0.2 eV or, if that minimum is no hop away, by a way no higher than its lowest hop. The film wasn't annealed about it. No atom comes or goes, and charge 0 is the perfect film. At +2 two O are bonded, as a peroxide. The first starts lay within about 3.5 Å of the chosen O, and were followed wherever they relaxed to. At +1 one hole is trapped, within 4.2 Å of the chosen O, and may lie on other atoms. A single hole counts as trapped if two atoms have at least 0.45 of its spin in r²SCAN, by Hirshfeld's moments. r²SCAN tends to spread a hole, and to distort the film too little about it. It may find none where a hybrid would, and the hybrids' single points may bind one too weakly. That, or a missed form, would make the correlation energy U too low. So a hole was also relaxed in HSE06 directly, with the metals pushed back from one O near the defect, and the spin set there. It began from r²SCAN's lowest minimum, or from the form with no hole, and r²SCAN's starts may include its result. In \"HSE06, relaxed\", levels and comparisons between sites take the lower of the two forms, unless that hole went over 4.2 Å away. Where it's over 0.1 eV the lower, those comparisons leave out the other methods' values that involve this charge, as a film's means always do. They leave out those values in every method where HSE06's hole didn't stay at the defect, and r²SCAN's lies over 0.2 eV above one that spread or went elsewhere. A formation energy has the Fermi level at the same method's conduction edge and has Kumagai and Oba's correction for a charge's images. A level (q/q′) is the Fermi level at which those charges' lowest forms tie. Unless they say otherwise, levels are counted from the same method's conduction edge in the perfect cell, with its atoms at rest, so a positive one is in the band. The valence edge is that cell's highest filled level, and a level under it means that the holes would rather be in the band. Two charges' forms may lie at different places, and what is calculated from both then includes the energy of that move. A site that has no such form, as one that traps nothing, has no value. At 30 sites of ten such defects in three compositions, r²SCAN's search was repeated with up to twice the starts and other random shakes. Of their 55 forms, 51 kept their energy within 0.05 eV. The other four differed by 0.3 to 0.5 eV (20 to 35% of r²SCAN's mean gap), two each way, so a search can miss a lower form. In cells four times as large, relaxed again in r²SCAN at the lower cutoff and with no new search, 55 formation energies moved by 0.13 eV, and 39 levels by 0.12 (root mean squares; both about 9% of that gap). Those of charged added O, of two holes and of two trapped electrons moved by up to 0.5. One lone hole spread further there. At the same structures, 16 r²SCAN levels differed in VASP by 0.04 eV, and 47 formation energies by 0.08 (root mean squares; 3 and 6% of that gap). From each method's conduction edge, 27 two-electron levels of added O, and of N, F or Cl in an O's place, lay on average 0.60 eV higher in r²SCAN than in the RPA with G₀W₀'s edge, and 0.42 higher in HSE06 (20 and 14% of G₀W₀'s gap). DD-PBE0's and HISS's differed from the RPA's by 2 and 4% of it (root mean squares). No energy or level of this defect in an amorphous film was compared with a measurement, so those and their trends with composition are unchecked. We found no sound measured energy of a peroxide of In, Ga or Zn. In crystals, the enthalpies of making Li₂O₂, SrO₂ and BaO₂ from their metals' oxides and O₂ were compared with measured ones, at 298 K and with r²SCAN's harmonic modes. HSE06's were too high by 0.29 eV for each added O (a root mean square; 49% of their size), which misses our bar of 0.2 eV, DD-PBE0's by 49%, HISS's by 41% and r²SCAN's by 27%. HSE06's changes between metals were off by 17% of the measured changes, within our bar of 50%. In crystalline β-Ga₂O₃ a spin resonance is put down to a hole that traps itself on one O, though that is disputed. r²SCAN's search found none there, which is a miss. HSE06's direct relaxation was added after that, and so doesn't count, but traps one, with its level 0.14 eV (3% of the gap) over the valence edge. HSE06's gap of amorphous InGaZnO₄ is 21% under measured ones, and DD-PBE0's and HISS's are 8 to 9% over."], "members": [{"member": "cell 1, site 165", "r²SCAN": 1.61, "HSE06": 1.95, "DD-PBE0": 2.65, "HISS": 2.9, "HSE06, relaxed": 1.99}, {"member": "cell 2, site 162", "r²SCAN": 2.18, "HSE06": 2.46, "DD-PBE0": 3.14, "HISS": 3.32, "HSE06, relaxed": 2.58}, {"member": "cell 3, site 99", "r²SCAN": 2.5, "HSE06": 2.7, "DD-PBE0": 3.39, "HISS": 3.49, "HSE06, relaxed": 2.76}, {"member": "cell 4, site 115", "r²SCAN": 2.36, "HSE06": 2.74, "DD-PBE0": 3.43, "HISS": 3.71, "HSE06, relaxed": 2.84}, {"member": "cell 5, site 79", "r²SCAN": 2.59, "HSE06": 3.02, "DD-PBE0": 3.72, "HISS": 4.07}, {"member": "cell 6, site 128", "r²SCAN": 2.44, "HSE06": 2.71, "DD-PBE0": 3.4, "HISS": 3.62, "HSE06, relaxed": 2.74}, {"member": "cell 7, site 142", "r²SCAN": 2.33, "HSE06": 2.52, "DD-PBE0": 3.2, "HISS": 3.3, "HSE06, relaxed": 2.62}], "agreement": {"margin": 0.05, "all methods": {"on_each_member's_sign": {"agree": 7, "disagree": 0}, "on_each_pair's_order": {"agree": 16, "disagree": 3, "too_close_to_tell": 2}}, "HSE06 against r²SCAN": {"on_each_member's_sign": {"agree": 7, "disagree": 0}, "on_each_pair's_order": {"agree": 17, "disagree": 0, "too_close_to_tell": 4}, "mean_difference": 0.299, "mean_absolute_difference_as_percent_of_the_mean_size": 13.1, "mean_absolute_difference_in_changes_between_members_as_percent_of_their_mean_size": 31.2}, "DD-PBE0 against r²SCAN": {"on_each_member's_sign": {"agree": 7, "disagree": 0}, "on_each_pair's_order": {"agree": 17, "disagree": 0, "too_close_to_tell": 4}, "mean_difference": 0.989, "mean_absolute_difference_as_percent_of_the_mean_size": 43.2, "mean_absolute_difference_in_changes_between_members_as_percent_of_their_mean_size": 33.1}, "HISS against r²SCAN": {"on_each_member's_sign": {"agree": 7, "disagree": 0}, "on_each_pair's_order": {"agree": 16, "disagree": 3, "too_close_to_tell": 2}, "mean_difference": 1.2, "mean_absolute_difference_as_percent_of_the_mean_size": 52.5, "mean_absolute_difference_in_changes_between_members_as_percent_of_their_mean_size": 65.0}, "HSE06, relaxed against r²SCAN": {"on_each_member's_sign": {"agree": 6, "disagree": 0}, "on_each_pair's_order": {"agree": 10, "disagree": 2, "too_close_to_tell": 3}, "mean_difference": 0.352, "mean_absolute_difference_as_percent_of_the_mean_size": 15.7, "mean_absolute_difference_in_changes_between_members_as_percent_of_their_mean_size": 28.7}}}, {"quantity": "the formation energy at charge +1, in eV", "methods_and_checks": ["Plane-wave PAW DFT in our DFT code, in periodic amorphous cells of about 72 metal atoms that a learned potential quenched and r²SCAN relaxed. r²SCAN found the structures, and the hybrids are single points there. DD-PBE0 has 1/ε∞ of exact exchange, and HISS is a double range-separated hybrid. Each site is an O that was chosen for having the largest share of its cell's highest filled level in r²SCAN. \"HSE06, relaxed\" is no single point, but has each structure converged again in HSE06. At each charge DFT relaxed starting structures about the site. Where a first round of those gave a form of the wanted sort, with an even number of electrons, a learned potential proposed more. The lowest form of that sort was taken, which needn't be the lowest in the cell. Where hops were searched, it then settled, step by step, into any lower minimum that it reaches with its charge kept, either over less than 0.2 eV or, if that minimum is no hop away, by a way no higher than its lowest hop. The film wasn't annealed about it. No atom comes or goes, and charge 0 is the perfect film. At +2 two O are bonded, as a peroxide. The first starts lay within about 3.5 Å of the chosen O, and were followed wherever they relaxed to. At +1 one hole is trapped, within 4.2 Å of the chosen O, and may lie on other atoms. A single hole counts as trapped if two atoms have at least 0.45 of its spin in r²SCAN, by Hirshfeld's moments. r²SCAN tends to spread a hole, and to distort the film too little about it. It may find none where a hybrid would, and the hybrids' single points may bind one too weakly. That, or a missed form, would make the correlation energy U too low. So a hole was also relaxed in HSE06 directly, with the metals pushed back from one O near the defect, and the spin set there. It began from r²SCAN's lowest minimum, or from the form with no hole, and r²SCAN's starts may include its result. In \"HSE06, relaxed\", levels and comparisons between sites take the lower of the two forms, unless that hole went over 4.2 Å away. Where it's over 0.1 eV the lower, those comparisons leave out the other methods' values that involve this charge, as a film's means always do. They leave out those values in every method where HSE06's hole didn't stay at the defect, and r²SCAN's lies over 0.2 eV above one that spread or went elsewhere. A formation energy has the Fermi level at the same method's conduction edge and has Kumagai and Oba's correction for a charge's images. A level (q/q′) is the Fermi level at which those charges' lowest forms tie. Unless they say otherwise, levels are counted from the same method's conduction edge in the perfect cell, with its atoms at rest, so a positive one is in the band. The valence edge is that cell's highest filled level, and a level under it means that the holes would rather be in the band. Two charges' forms may lie at different places, and what is calculated from both then includes the energy of that move. A site that has no such form, as one that traps nothing, has no value. At 30 sites of ten such defects in three compositions, r²SCAN's search was repeated with up to twice the starts and other random shakes. Of their 55 forms, 51 kept their energy within 0.05 eV. The other four differed by 0.3 to 0.5 eV (20 to 35% of r²SCAN's mean gap), two each way, so a search can miss a lower form. In cells four times as large, relaxed again in r²SCAN at the lower cutoff and with no new search, 55 formation energies moved by 0.13 eV, and 39 levels by 0.12 (root mean squares; both about 9% of that gap). Those of charged added O, of two holes and of two trapped electrons moved by up to 0.5. One lone hole spread further there. At the same structures, 16 r²SCAN levels differed in VASP by 0.04 eV, and 47 formation energies by 0.08 (root mean squares; 3 and 6% of that gap). From each method's conduction edge, 27 two-electron levels of added O, and of N, F or Cl in an O's place, lay on average 0.60 eV higher in r²SCAN than in the RPA with G₀W₀'s edge, and 0.42 higher in HSE06 (20 and 14% of G₀W₀'s gap). DD-PBE0's and HISS's differed from the RPA's by 2 and 4% of it (root mean squares). No energy or level of this defect in an amorphous film was compared with a measurement, so those and their trends with composition are unchecked. We found no sound measured energy of a peroxide of In, Ga or Zn. In crystals, the enthalpies of making Li₂O₂, SrO₂ and BaO₂ from their metals' oxides and O₂ were compared with measured ones, at 298 K and with r²SCAN's harmonic modes. HSE06's were too high by 0.29 eV for each added O (a root mean square; 49% of their size), which misses our bar of 0.2 eV, DD-PBE0's by 49%, HISS's by 41% and r²SCAN's by 27%. HSE06's changes between metals were off by 17% of the measured changes, within our bar of 50%. In crystalline β-Ga₂O₃ a spin resonance is put down to a hole that traps itself on one O, though that is disputed. r²SCAN's search found none there, which is a miss. HSE06's direct relaxation was added after that, and so doesn't count, but traps one, with its level 0.14 eV (3% of the gap) over the valence edge. HSE06's gap of amorphous InGaZnO₄ is 21% under measured ones, and DD-PBE0's and HISS's are 8 to 9% over."], "members": [{"member": "cell 1, site 165", "r²SCAN": 1.1, "HSE06": 1.75, "DD-PBE0": 2.12, "HISS": 2.33, "HSE06, relaxed": 1.61}, {"member": "cell 2, site 162", "r²SCAN": 1.06, "HSE06": 1.4, "DD-PBE0": 1.74, "HISS": 1.85, "HSE06, relaxed": 1.48}, {"member": "cell 3, site 99", "r²SCAN": 1.19, "HSE06": 1.65, "DD-PBE0": 2.01, "HISS": 2.23, "HSE06, relaxed": 1.62}, {"member": "cell 4, site 115", "r²SCAN": 1.23, "HSE06": 1.63, "DD-PBE0": 1.97, "HISS": 2.02, "HSE06, relaxed": 1.62}, {"member": "cell 5, site 79", "HSE06, relaxed": 2.08}, {"member": "cell 6, site 128", "r²SCAN": 1.1, "HSE06": 1.37, "DD-PBE0": 1.7, "HISS": 1.73, "HSE06, relaxed": 1.38}, {"member": "cell 7, site 142", "r²SCAN": 1.11, "HSE06": 1.45, "DD-PBE0": 1.79, "HISS": 1.87, "HSE06, relaxed": 1.49}], "agreement": {"margin": 0.05, "all methods": {"on_each_member's_sign": {"agree": 6, "disagree": 0}, "on_each_pair's_order": {"agree": 6, "disagree": 2, "too_close_to_tell": 7}}, "r²SCAN against HSE06, relaxed": {"on_each_member's_sign": {"agree": 6, "disagree": 0}, "on_each_pair's_order": {"agree": 6, "disagree": 0, "too_close_to_tell": 9}, "mean_difference": -0.402, "mean_absolute_difference_as_percent_of_the_mean_size": 26.2, "mean_absolute_difference_in_changes_between_members_as_percent_of_their_mean_size": 76.4}, "HSE06 against HSE06, relaxed": {"on_each_member's_sign": {"agree": 6, "disagree": 0}, "on_each_pair's_order": {"agree": 10, "disagree": 0, "too_close_to_tell": 5}, "mean_difference": 0.00833, "mean_absolute_difference_as_percent_of_the_mean_size": 3.4, "mean_absolute_difference_in_changes_between_members_as_percent_of_their_mean_size": 76.4}, "DD-PBE0 against HSE06, relaxed": {"on_each_member's_sign": {"agree": 6, "disagree": 0}, "on_each_pair's_order": {"agree": 10, "disagree": 0, "too_close_to_tell": 5}, "mean_difference": 0.355, "mean_absolute_difference_as_percent_of_the_mean_size": 23.2, "mean_absolute_difference_in_changes_between_members_as_percent_of_their_mean_size": 89.1}, "HISS against HSE06, relaxed": {"on_each_member's_sign": {"agree": 6, "disagree": 0}, "on_each_pair's_order": {"agree": 11, "disagree": 0, "too_close_to_tell": 4}, "mean_difference": 0.472, "mean_absolute_difference_as_percent_of_the_mean_size": 30.8, "mean_absolute_difference_in_changes_between_members_as_percent_of_their_mean_size": 148.9}}}]}